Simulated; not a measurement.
{"formula": "LiAg2PS4", "space_group": "I-42m", "property": "point defect", "of": {"defect": "Li on Ag's site"}, "method": {"name": "HSE06 supercell at one k-point, with the atoms held where r²SCAN left them after a search in PBEsol, and corrected for its size", "program": "VASP 6.6.1, with our DFT code for the band gap and the permittivities, and pydefect 0.10.1 for the correction"}, "notes": ["Charges from +2 to −2 were calculated, in a supercell of 48 atoms whose images lie 10.4 Å apart. There, at one mean-value k-point, away from Γ, VASP relaxed 15 defect structures with PBEsol, and then, with r²SCAN, the best at each charge that the defect held. A relaxation stops, often at its first step in the second functional, once it is predicted to gain under 4 meV more in the first or 8 meV in the second, and that gain is counted. One that runs out of steps may have up to 50 meV left. The size correction (after Kumagai and Oba) uses a static permittivity of 8.2 to 8.6 by axis.", "VASP then ran HSE06 on one of the defect's structures and on the perfect cell, with the atoms held. Those are the states that were stable in r²SCAN or might become so, and the hybrid hasn't tested any other charge. The valence-band top is the perfect cell's highest level, moved by r²SCAN's step from its k-point to the true top, and the gap of 2.8 eV is HSE06's by our DFT code.", "An electron that might trap itself beside it wasn't sought. Only the nearest neighbours are listed, so longer bonds may be left out.", "The remaining notes are on the crystal's structure and ground state.", "r²SCAN puts Cu's and Ag's filled d levels too high, so such a compound's gap is typically 0.6 to 1.1 eV too narrow, and can close."], "caution": "Some of these results are doubtful; see the notes after them.", "structure": {"cell": {"a": 5.605, "c": 10.832}, "sites": [["Li", "2a", 0, 0, 0], ["Ag", "4d", 0, 0.5, 0.25], ["P", "2b", 0, 0, 0.5], ["S", "8i", 0.2147, 0.2147, 0.393]], "relaxed_in": "r²SCAN", "starting_structure": "a calculated one from the Open Quantum Materials Database"}, "values": {"host_band_gap_eV": 2.76, "stable_charges": [0], "transition_levels": []}, "ground_state": {"method": "r²SCAN", "program": "our DFT code", "energy_above_hull_meV_per_atom": 22, "magnetic_order": "none"}, "notes_on_the_results": {"notes": ["The defect is neutral at every Fermi level, with no level found in the gap. No positive state was found to be stable in the gap. No negative state was found to be stable in the gap.", "Counting from the valence-band top, the study from r²SCAN's energies, in the same gap, has no level in the gap.", "At a charge of 0, it has 4 S at 2.45 Å, where Ag had 4 S at 2.53 Å.", "HSE06 often makes so wide a gap too narrow, by a few tenths of an eV or, in the widest, by over 2 eV, so levels may lie further from one edge or both than is given, and one just inside the true gap may be missed."], "on_the_method": {"known_error": "This sort of defect wasn't checked systematically, but donors' levels deeper than 0.1 eV were 0.3 eV from measured ones on average, and anion vacancies' 0.5 eV."}}, "run_times": {"this_property": ["Our DFT code, r²SCAN single point (8 atoms, 75 k-points): 4 s on 4 vCPUs (AMD EPYC).", "Our DFT code, HSE06 single point with band energies (8 atoms, 75 k-points, bands at 3 k-points): 31 s on 16 vCPUs (AMD EPYC).", "Our DFT code, r²SCAN single point with band energies (8 atoms, 5×5×5 k-mesh, bands at 4 k-points): 5 s on 4 vCPUs (AMD EPYC).", "Our DFT code, r²SCAN DFPT Γ-point phonons, permittivity and Born charges with their ground state (8 atoms, 5×5×5 k-mesh, further k-points of its own for the field's response): 17 s on 16 vCPUs (AMD EPYC).", "pydefect, finite-size charge corrections, 12 runs: 2 to 3 s each on 4 vCPUs (AMD EPYC), summing to 30 s.", "Its runs, timed or not, include those on the perfect crystal, and the semilocal search for the defect's structures."]}}